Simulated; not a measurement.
{"formula": "CaRuZn", "space_group": "Imma", "property": "surface energy and work function", "of": {"face": "(0 0 1)", "termination": "half a plane of Zn, with Ca at 0.90 Å beneath it as cut"}, "method": {"name": "r²SCAN on a slab", "program": "dft", "known_error": "In our r²SCAN tests, work functions were 0.2 eV too low on average and up to 0.7 (37 faces of 16 crystals), and five elements' mean surface energies within 21% of measurement; compounds' are untested."}, "notes": ["The surface stress is rough: in our test on one face of a metal, it went from 0.8 to 1.9 N/m with the mesh and the thickness.", "The cut leaves half of one plane on each side, and a face that ends in a whole plane can have very different values.", "The cut breaks 21.3 Ca–Zn (3.05 to 3.24 Å), 14.2 Ca–Ru (3.10 Å), 14.2 Ru–Zn (2.68 Å) and 7.1 Ca–Ca (3.26 Å) bonds per nm², for the two new faces together.", "The slab is bare and stoichiometric. A learned potential (PET-OMat) chose its cut and starting positions, from which r²SCAN relaxed it. A reconstruction may have been missed, and no other thickness was tried."], "structure": {"cell": {"a": 5.154, "b": 5.453, "c": 7.675}, "sites": [["Ca", "4e", 0, 0.25, 0.617], ["Ru", "4c", 0.25, 0.25, 0.25], ["Zn", "4a", 0, 0, 0]], "relaxed_in": "r²SCAN", "starting_structure": "a calculated one from the Alexandria database", "slab": {"atoms": 48, "thickness_A": 15.4, "surface_cell": {"a": 5.45, "b": 10.31, "gamma": 90.0}}}, "values": {"surface_energy_J_per_m2": 1.09, "work_function_eV": 3.09, "tensile_surface_stress_averaged_over_directions_N_per_m": 1.6, "outer_atoms_move_out_from_slab_middle_A": {"Zn": -0.34}}, "ground_state": {"method": "r²SCAN", "program": "dft", "energy_above_hull_meV_per_atom": 0, "magnetic_order": "none"}, "notes_on_the_results": {"notes": ["Another cut of this face gives 1.22 J/m², as the mean of its two sides."]}, "run_times": {"this_property": ["The learned potential PET-OMat, first guess at the structure, which DFT may not use (6 atoms): 7 s on 4 vCPUs (AMD EPYC).", "The learned potential PET-OMat, screening and relaxations of candidate slabs, 3 runs (at most 112 atoms): from 32 s (1 face) to 3.7 min (12 faces) on 16 vCPUs (Intel Xeon), summing to 4.8 min.", "r²SCAN relaxation in a fixed cell, 6 runs (cell with vacuum): from 25 s (18 atoms, 49 k-points, 5 steps) to 81 s (48 atoms, 28 k-points, 7 steps) on 16 vCPUs, summing to 4.9 min.", "r²SCAN single point, 11 runs: from 15 s (6 atoms, 1,936 k-points) to 79 s (48 atoms, 60 k-points, cell with vacuum) on 16 vCPUs, summing to 8.1 min.", "r²SCAN single point (6 atoms, 1,815 k-points): 50 s on 4 vCPUs (AMD EPYC).", "Together these used 4.8 vCPU-hours.", "These runs were for 6 cuts of its faces together."]}}